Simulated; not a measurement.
{"formula": "TaTe2Br6", "space_group": "P-1", "property": "refractive index and optical absorption", "method": {"name": "r²SCAN+rVV10 by independent particles, moved to HSE06's gap, without excitons, local fields, phonons or spin–orbit coupling", "program": "dft", "known_error": "In our tests on three crystals of molecules or rare-gas atoms the refractive index was 6 to 9% too high, partly because their relaxed cells are denser than the measured ones."}, "notes": ["If p, d or f levels of Te form a band edge, spin–orbit coupling mixes them, which can brighten a weak or forbidden transition, though not one that parity forbids, and can shrink the spread between polarisations.", "The onsets rest on HSE06's gap, which is too narrow in such crystals, and leave out excitons, which lower a real edge and so take back much of that error, or reverse it. In our two tests, that gap lay 0.3 and 0.4 eV above the measured edge of absorption.", "Coordinates of k are in the reciprocal axes of the conventional cell."], "caution": "Some of these results are doubtful; see the notes after them.", "structure": {"cell": {"a": 6.737, "b": 7.038, "c": 12.539, "alpha": 85.46, "beta": 82.26, "gamma": 85.58}, "sites": [["Ta", "2i", 0.2065, 0.1753, 0.1816], ["Te", "2i", 0.2543, 0.6547, 0.53], ["Te", "2i", 0.4308, 0.3457, 0.6297], ["Br", "2i", 0.0369, 0.4925, 0.2558], ["Br", "2i", 0.0925, 0.2531, 0.0061], ["Br", "2i", 0.1155, 0.9776, 0.7466], ["Br", "2i", 0.3032, 0.0936, 0.3781], ["Br", "2i", 0.3789, 0.8698, 0.1302], ["Br", "2i", 0.4856, 0.6483, 0.8634]], "relaxed_in": "r²SCAN+rVV10", "starting_structure": "a measured one from the Crystallography Open Database"}, "values": {"refractive_index_at_long_wavelengths": 2.71, "electronic_permittivity": 7.34, "refractive_index_at_589_nm": 2.69, "refractive_index_at_589_nm_by_polarisation": {"at 38° from c": 2.44, "at 8° from b": 2.66, "at 44° from a": 2.97}, "birefringence_at_long_wavelengths": 0.608, "birefringence_at_589_nm": 0.53, "abbe_number": null, "onset_of_direct_absorption_at_1_per_μm_eV": 1.36, "onset_above_band_gap_eV": 0.06, "onset_of_direct_absorption_at_10_per_μm_eV": 1.56, "direct_absorption_at_589_nm_per_μm": 8.9, "efficiency_of_an_ideal_solar_cell_0.5_μm_thick_by_direct_absorption_percent": 31.7}, "ground_state": {"method": "r²SCAN+rVV10", "program": "dft", "energy_above_hull_meV_per_atom": 11, "magnetic_order": "none"}, "notes_on_the_results": {"notes": ["Every transition is moved up by 0.34 eV, which makes the least direct gap 1.35 eV, as in HSE06. The band gap in HSE06 is 1.31 eV, and without phonons nothing is absorbed between the two.", "The transition across r²SCAN+rVV10's least direct gap, at the zone-boundary point k = (0.5, 0.5, 0.5), is weak: its Kane energy 2|p|²/m is 0.25 eV, as a mean over polarisations. The first transition at that point whose mean Kane energy is 1 eV or more lies 1.88 eV higher.", "Some polarisation reaches 1 per μm at 1.35 eV, and at 1.78 eV all of them do, a spread of 0.43 eV. The first polarisation lies at 46° from c and the last at 42° from a, 68° apart.", "Up to 8 eV, the mean ε₂, smoothed by 0.1 eV, has peaks of 5.6 at 1.7 eV, 9.6 at 3.4 eV and 4.1 at 6.2 eV.", "Light of 589 nm lies above the direct gap, so the index there is the real part of a complex one, which we haven't tested and which can change fast with the wavelength. The mean index rises by 0.3742 from 656 to 486 nm, for an Abbe number of 4.6, which doesn't count, since the crystal absorbs at or near those wavelengths.", "Sunlight (AM1.5G) offers 35.7 mA/cm² above the band gap of 1.31 eV, of which a film 500 nm thick on a mirror, with no reflection at its front, absorbs 34.1. With only the radiative loss of a perfect absorber with that gap, a film's efficiency would be 31.7%.", "Spin–orbit coupling, which is left out, widens the least direct gap by 0.06 eV, and may move the onsets by as much.", "The remaining notes are on the crystal's structure and ground state.", "In our tests on crystals of molecules, so narrow a gap in r²SCAN+rVV10 was typically 25 to 40% narrower than HSE06's."]}, "run_times": {"this_property": ["HSE06 single point with band energies (18 atoms, 24 k-points, bands at 4 k-points): 29 s on 32 vCPUs (Intel Xeon).", "HSE06 single point (18 atoms, 24 k-points): 25 s on 32 vCPUs (Intel Xeon).", "r²SCAN+rVV10 single point with independent-particle optics (18 atoms, 64 k-points, 198 bands, k·p interpolation between the k-points): 83 s on 16 vCPUs (Intel Xeon).", "r²SCAN+rVV10 single point with independent-particle optics (18 atoms, 64 k-points, 1 k-point for the optics, 40 empty bands): 71 s on 16 vCPUs (Intel Xeon).", "Together these used 70 vCPU-minutes."]}}